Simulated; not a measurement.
{"formula": "Mg5CdS6", "space_group": "C2/m", "property": "point defect", "of": {"defect": "Cd vacancy"}, "method": {"name": "r²SCAN supercell at one k-point, searched from several starting structures in PBEsol, corrected for its size, and set against HSE06's band edges", "program": "VASP 6.6.1, with our DFT code for the band edges and the permittivity, and pydefect 0.10.1 for the correction", "known_error": "This sort of defect wasn't checked systematically, but donors' levels deeper than 0.1 eV were 0.4 eV from measured ones on average, and anion vacancies' 0.6 eV; formation energies were 0.5 eV off for Schottky and Frenkel pairs, nearly all in halides, and a like calculation of neutral oxygen vacancies was 0.8 eV off."}, "notes": ["Charges from +4 to −2 were calculated, in a supercell of 48 atoms whose images lie 9.8 Å apart. There, at one mean-value k-point, away from Γ, VASP relaxed 32 defect structures with PBEsol, and then, with r²SCAN, the best at each charge that the defect held. A relaxation stops, often at its first step in the second functional, once it is predicted to gain under 4 meV more in the first or 8 meV in the second, and that gain is counted. One that runs out of steps may have up to 50 meV left. The size correction (after Kumagai and Oba) uses a static permittivity of 16.6 to 16.9 by axis.", "At a charge of 0 or above, the vacancy's holes can bond the anions around it in many ways. So further starting structures brought those anions together, or moved one towards the empty site. The most promising new structures, if any, were also relaxed in r²SCAN, and count where it finds them clearly lower. A still lower one isn't ruled out.", "The remaining notes are on the crystal's structure and ground state.", "The gap in r²SCAN is typically 20 to 30% too narrow, by our tests."], "structure": {"cell": {"a": 6.436, "b": 11.143, "c": 6.434, "beta": 109.52}, "sites": [["Mg", "2a", 0, 0, 0], ["Mg", "4g", 0, 0.3349, 0], ["Mg", "4h", 0, 0.1674, 0.5], ["Cd", "2d", 0, 0.5, 0.5], ["S", "4i", 0.244, 0, 0.7561], ["S", "8j", 0.2448, 0.1704, 0.2466]], "relaxed_in": "r²SCAN", "starting_structure": "a calculated one from the Alexandria database"}, "values": {"host_band_gap_eV": 3.06, "stable_charges": [4, 2, -2], "further_charges_may_be_stable": true, "transition_levels": [{"charges": "+4/+2", "above_valence_band_eV": 0.09, "below_conduction_band_eV": 2.98}, {"charges": "+2/-2", "above_valence_band_eV": 0.58, "below_conduction_band_eV": 2.48}], "formation_energy_with_fermi_level_at_valence_band_top_eV": {"+4": 0.66, "+2": 0.84, "+1": 1.94, "0": 2.21, "-2": 3.18}, "formation_energy_with_fermi_level_in_mid_gap_eV": 0.11, "growth_for_these_energies": {"favours_the_defect": "most", "chemical_potentials_from_elements_at_0_K_eV": {"Cd": -1.62}, "in_equilibrium_with": ["the phases into which the crystal would decompose, in its place", "elemental S", "solid CdS from the Materials Project"]}, "opposite_growth": {"chemical_potentials_from_elements_at_0_K_eV": {"Cd": 0.0}, "in_equilibrium_with": ["the phases into which the crystal would decompose, in its place", "elemental Cd"], "adds_to_formation_energy_eV": 1.62}}, "ground_state": {"method": "r²SCAN", "program": "our DFT code", "energy_above_hull_meV_per_atom": 26, "magnetic_order": "none"}, "notes_on_the_results": {"notes": ["Aligned by the mean electrostatic potential, HSE06's valence-band top lies 0.42 eV below r²SCAN's, and its conduction-band bottom 0.03 eV above r²SCAN's, whose gap is 2.62 eV with the supercell's settings. Unless it is said below, a deep level stays put while those edges move, so its depth changes by that edge's shift.", "The level (+4/+2) is where those two charges cross, but the charge +3 may be stable between them, since no state was found that holds its electron, but with a calculated band mass of 0.37 free-electron masses that would be bound too tightly for a hydrogen-like model. The charge of +2 may not be stable at all, since the state at a charge of +3 may lie lower. The level (+2/−2) takes more than one electron at once (negative U), and there the charge +1 lies 0.51 eV higher, 0 lies 0.20 eV higher and −1 lies 0.05 eV higher with its hole self-trapped (and its self-interaction taken out).", "At a charge of −2, its 6 nearest S (at first 2.68 Å away) move about 0.05 Å outwards. At a charge of +2, one S atom nearby moves 2.2 Å, into the empty site, and then has 2 S at 2.11 Å. At a charge of +4, one S atom nearby moves 3.0 Å, into the empty site, and then has 3 S at 2.08 to 2.14 Å.", "At a charge of 0 it or the atoms near it can rearrange, but the best such structure that was found misses being stable by 0.20 eV where it comes nearest: its 6 nearest S (at first 2.68 Å away) move by up to 0.1 Å outwards and 0.7 Å inwards, and two S have formed a bond of 2.14 Å.", "These energies put the crystal 26 meV per atom above its competing phases of other formulas, which is within the functional's error, so it is taken as level with them, which narrows the chemical potentials' range or fixes them.", "The following capture's numbers are only for information, and aren't settled, since one of its two states is never stable. At a charge of −1 the defect can capture an electron from the conduction-band bottom, which frees 2.53 eV. The atoms then move, by 1.7 amu^½ Å in mass-weighted distance, and give 0.62 eV to phonons, so the emission peaks at 1.91 eV. Of that relaxation, 0.28 eV is the correction for the cell's size, mostly for the ions' polarisation beyond it. The motion and its forces are only those within the cell. By the forces that set off that motion, the phonons' mean energy is 35 meV, and so the Huang–Rhys factor is 18. That makes the band 0.35 eV wide at half its height in the cold, and 0.45 eV at 300 K. The two states' parabolas cross 1.5 eV up, which is the classical barrier to capture without light. Any error in HSE06's gap passes into these energies. This capture is at the level (−1/−2), 0.54 eV above the valence-band top and 2.53 eV below the conduction-band bottom. That isn't among the levels above, since the state at a charge of −1 misses being stable by 0.05 eV where it comes nearest. In that state the hole traps itself. 55% of its orbital is on one S. The S's 5 bonds to Mg, of 2.48 to 2.58 Å, lengthen by between 0.07 and 0.28 Å.", "These further numbers aren't settled. A state at a charge of +3 isn't counted, since this method can't put a further, loosely held hole on the same footing as the trapped first one. If it is counted, then by r²SCAN's own states, at +4, +3, +2, +1, 0 and −2, without the trapped one, the metastable (+4/+3) lies 0.19 eV above the valence-band top.", "With the Fermi level at the valence-band top, the formation energy is 2.64 eV at a charge of −1. By these runs that charge is never stable.", "With the Fermi level less than 1.48 eV below the conduction-band bottom its energy is below zero, so it would form until it had pushed the Fermi level back.", "The level (+4/+2) lies inside r²SCAN's own valence band, and would leave the gap if it moved with that edge to HSE06's. The level (+4/+2) lies so near the valence-band top that the charge +4 may not be stable. At a charge of +4 it has in effect become S on Cd's site beside a vacancy of S. No barrier to that change was calculated, so a plain vacancy may persist, with other levels. Only the nearest neighbours are listed, so longer bonds may be left out. HSE06 often makes so wide a gap too narrow, by a few tenths of an eV or, in the widest, by over 2 eV, so levels may lie further from one edge or both than is given, and one just inside the true gap may be missed. The edges' error also passes into the formation energies of charged states, and of those with a shallow or localised carrier."]}, "run_times": {"this_property": ["Our DFT code, r²SCAN single point (12 atoms, 36 k-points): 10 s on 4 vCPUs (AMD EPYC).", "Our DFT code, HSE06 single point with band energies (12 atoms, 36 k-points, bands at 3 k-points): 44 s on 16 vCPUs (AMD EPYC).", "Our DFT code, r²SCAN single point with band energies (12 atoms, 100 k-points, bands at 4 k-points): 17 s on 4 vCPUs (AMD EPYC).", "Our DFT code, r²SCAN DFPT Γ-point phonons, permittivity and Born charges with their ground state (12 atoms, 80 k-points, further k-points of its own for the field's response): 46 s on 16 vCPUs (AMD EPYC).", "pydefect, finite-size charge corrections, 33 runs: 2 to 4 s each on 4 vCPUs (AMD EPYC), summing to 77 s.", "Its runs, timed or not, include those on the perfect crystal, and any on an element, but not those behind its hull of competing phases."]}}